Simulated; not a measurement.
{"formula": "NaCaB5O6(OH)6·5H2O", "space_group": "P-1", "property": "relaxed structure and ground state", "method": {"name": "r²SCAN", "program": "VASP 6.6.1", "in_general": "The crystal is relaxed with density functional theory in VASP, a plane-wave PAW code, using r²SCAN, a meta-GGA functional, with spin. DFT starts from a learned potential's guess (PET-MAD or PET-OMat) where that lies near the starting structure, and from the starting structure too where the guess goes far. A few collinear magnetic orders are tried wherever a moment survives, and the relaxation keeps the starting symmetry unless such an order lowers it. All this is at 0 K, for perfectly ordered crystals, without zero-point energy, spin–orbit coupling, a Hubbard U or long-range dispersion forces. VASP gives the energies, forces and stresses, and our own optimiser moves the atoms and the cell, with the stress corrected for the finite cutoff."}, "values": {"volume_Å3_per_atom": 8.36, "density_g_per_cm3": 2.01, "formation_energy_eV_per_atom": -1.727, "cohesive_energy_eV_per_atom": 4.7, "band_gap_eV": 5.85, "least_direct_gap_eV": 5.89, "magnetic_order": "none"}, "structure": {"cell": {"a": 6.608, "b": 8.74, "c": 12.751, "alpha": 105.26, "beta": 90.34, "gamma": 108.94}, "sites": [["Na", "2i", 0.2461, 0.4745, 0.0012], ["Ca", "2i", 0.3033, 0.1419, 0.5265], ["H", "2i", 0.0291, 0.7868, 0.5524], ["H", "2i", 0.0921, 0.5808, 0.842], ["H", "2i", 0.0689, 0.0817, 0.7092], ["H", "2i", 0.098, 0.0995, 0.9193], ["H", "2i", 0.1251, 0.1459, 0.1098], ["H", "2i", 0.1155, 0.3973, 0.3232], ["H", "2i", 0.1323, 0.8214, 0.817], ["H", "2i", 0.1871, 0.4322, 0.6317], ["H", "2i", 0.298, 0.073, 0.7299], ["H", "2i", 0.3359, 0.1888, 0.9724], ["H", "2i", 0.2874, 0.5789, 0.4778], ["H", "2i", 0.3236, 0.8022, 0.0905], ["H", "2i", 0.3288, 0.7957, 0.9642], ["H", "2i", 0.4324, 0.5338, 0.6434], ["H", "2i", 0.3955, 0.3613, 0.8033], ["H", "2i", 0.4941, 0.4453, 0.1788], ["B", "2i", 0.1011, 0.6511, 0.2274], ["B", "2i", 0.2183, 0.7644, 0.4266], ["B", "2i", 0.2124, 0.1896, 0.2751], ["B", "2i", 0.3322, 0.9499, 0.2992], ["B", "2i", 0.4271, 0.8234, 0.7707], ["O", "2i", 0.0029, 0.4811, 0.8632], ["O", "2i", 0.0609, 0.1127, 0.1731], ["O", "2i", 0.0727, 0.8408, 0.494], ["O", "2i", 0.0903, 0.627, 0.3292], ["O", "2i", 0.1514, 0.3175, 0.3531], ["O", "2i", 0.1879, 0.1892, 0.9811], ["O", "2i", 0.2093, 0.8005, 0.2089], ["O", "2i", 0.2102, 0.0645, 0.3312], ["O", "2i", 0.2225, 0.1452, 0.712], ["O", "2i", 0.2407, 0.7617, 0.8173], ["O", "2i", 0.3224, 0.4299, 0.6024], ["O", "2i", 0.3348, 0.6999, 0.4918], ["O", "2i", 0.3795, 0.8985, 0.3934], ["O", "2i", 0.3917, 0.77, 0.0235], ["O", "2i", 0.4326, 0.2638, 0.2409], ["O", "2i", 0.465, 0.9682, 0.7422], ["O", "2i", 0.4828, 0.4652, 0.8568]], "relaxed_in": "r²SCAN", "starting_structure": "a measured one from the Crystallography Open Database", "before_relaxation": {"space_group": "P-1", "cell": {"a": 6.678, "b": 8.816, "c": 12.87, "alpha": 104.98, "beta": 90.36, "gamma": 109.05}, "sites": [["Na", "2i", 0.2438, 0.4774, 0.0015], ["Ca", "2i", 0.3042, 0.1422, 0.5256], ["H", "2i", 0.025, 0.807, 0.545], ["H", "2i", 0.078, 0.555, 0.842], ["H", "2i", 0.088, 0.092, 0.718], ["H", "2i", 0.113, 0.12, 0.931], ["H", "2i", 0.122, 0.134, 0.127], ["H", "2i", 0.128, 0.379, 0.331], ["H", "2i", 0.147, 0.811, 0.813], ["H", "2i", 0.229, 0.439, 0.627], ["H", "2i", 0.285, 0.086, 0.73], ["H", "2i", 0.294, 0.192, 0.973], ["H", "2i", 0.302, 0.603, 0.478], ["H", "2i", 0.336, 0.798, 0.078], ["H", "2i", 0.338, 0.809, 0.979], ["H", "2i", 0.418, 0.513, 0.634], ["H", "2i", 0.421, 0.392, 0.816], ["H", "2i", 0.487, 0.445, 0.165], ["B", "2i", 0.1005, 0.6536, 0.23], ["B", "2i", 0.2166, 0.7656, 0.4263], ["B", "2i", 0.2179, 0.1891, 0.276], ["B", "2i", 0.3315, 0.9494, 0.2998], ["B", "2i", 0.4276, 0.8263, 0.7697], ["O", "2i", 0.0025, 0.4776, 0.8597], ["O", "2i", 0.0631, 0.1132, 0.1772], ["O", "2i", 0.0735, 0.842, 0.4932], ["O", "2i", 0.0888, 0.6299, 0.3308], ["O", "2i", 0.1639, 0.3183, 0.3531], ["O", "2i", 0.185, 0.1925, 0.9794], ["O", "2i", 0.2071, 0.8015, 0.211], ["O", "2i", 0.216, 0.065, 0.3323], ["O", "2i", 0.224, 0.1462, 0.7106], ["O", "2i", 0.2405, 0.7617, 0.813], ["O", "2i", 0.3302, 0.4293, 0.6021], ["O", "2i", 0.3317, 0.7008, 0.4915], ["O", "2i", 0.3792, 0.8976, 0.3934], ["O", "2i", 0.3893, 0.7748, 0.0235], ["O", "2i", 0.4333, 0.2591, 0.2398], ["O", "2i", 0.4664, 0.9711, 0.7424], ["O", "2i", 0.487, 0.4707, 0.8586]]}}, "measured": ["Measured at an unlisted temperature: a = 6.678 Å, b = 8.816 Å, c = 12.870 Å, α = 104.98°, β = 90.36° and γ = 109.05° (Ghose et al., American Mineralogist 63, 160, 1978; COD 9000600). The relaxed volume is 2.9% smaller. In the measured cell, the relaxed fractional coordinates put every atom but H within 0.09 Å of its measured place, and every H within 0.29 Å. A measured place of H is often rough, above all where it was found with X-rays, which hardly see H and put it too near the atom that it is bonded to."], "notes_on_the_results": {"notes": ["Relaxed NaCaB₅O₆(OH)₆·5H₂O: space group P-1, 80 atoms in the primitive cell, 8.36 Å³ per atom, 2.01 g/cm³", "Neighbours: Na has 6 O at 2.34 to 2.44 Å [NaO₆ octahedron, angles 83 to 106°]. Ca has 8 O at 2.39 to 2.55 Å [1 more O at 3.32 Å]. H1, H3, H4, H5, H8, H13, H14, H15 and H16 have 1 O at 0.97 to 0.98 Å, and face 1 O at 1.80 to 1.92 Å (O–H···O 154 to 176°). H2, H7, H9, H10 and H12 have 1 O at 0.99 to 1.01 Å, and face 1 O at 1.56 to 1.71 Å (O–H···O 162 to 175°). H6 has 1 O at 0.97 Å, and faces 1 O at 2.05 Å (O–H···O 155°). H11 has 1 O at 0.97 Å, and faces 1 O at 2.30 Å (O–H···O 148°). B1 and B5 have 3 O at 1.35 to 1.38 Å. B2, B3 and B4 have 4 O at 1.45 to 1.51 Å. O1 has 1 H at 0.99 Å, 1 B at 1.38 Å and 2 Na at 2.40 and 2.44 Å. O2, O5 and O10 have 1 H at 0.97 to 1.01 Å and 1 B at 1.38 to 1.49 Å. O3 has 1 H at 0.98 Å, 1 B at 1.49 Å and 2 Ca at 2.50 and 2.55 Å. O4, O7, O15 and O16 have 2 B at 1.35 to 1.51 Å (120 to 123° apart). O6 and O14 have 2 H at 0.97 to 0.99 Å (106 to 109° apart) and 1 Na at 2.34 to 2.38 Å. O8 has 2 B at 1.45 and 1.46 Å (123° apart) and 1 Ca at 2.42 Å. O9 and O11 have 2 H at 0.97 to 0.99 Å (105 to 106° apart) and 1 Ca at 2.41 to 2.42 Å. O12 has 1 H at 0.97 Å, 1 B at 1.46 Å and 1 Ca at 2.39 Å. O13 has 2 B at 1.45 and 1.46 Å (121° apart) and 2 Ca at 2.49 and 2.54 Å. O17 has 2 H at 0.98 Å (106° apart) and 2 Na at 2.37 and 2.42 Å (Na–O–Na 85°). The shortest Na–Na distance is 3.24 Å and Ca–Ca 3.91 Å.", "The strongest bonds, judged by their lengths, form layers, and the shortest contact between those is H–O at 1.68 Å. Between atoms other than H it is O–O at 2.66 Å.", "DFT ends in this structure both from the starting structure and from a learned potential's guess.", "Formation energy: −1.727 eV per atom, from bcc Na (space group Im-3m), fcc Ca (space group Fm-3m), H₂ molecules, α-rhombohedral B (space group R-3m) and O₂ molecules.", "Magnetism: no moments survive from a start with parallel spins.", "Band gap (r²SCAN): 5.85 eV, indirect, from the zone-boundary point k = (0, 0.5, −0.5) to Γ. The least direct gap is 5.89 eV, at Γ. Here k is in the reciprocal axes of the conventional cell."]}, "run_times": {"this_calculation": ["The learned potential PET-MAD, first guess at the structure, which DFT may not use (80 atoms): 41 s on 4 vCPUs (AMD EPYC).", "VASP, r²SCAN single point, 2 runs (80 atoms, 8 k-points, spin-polarised, light settings): 13 to 14 min each on 16 vCPUs (Intel Xeon).", "The learned potential PET-OMat, finite-difference Hessian to precondition DFT's relaxation, 4 runs (80 atoms): 43 to 58 s each on 4 vCPUs, summing to 3.3 min.", "VASP, r²SCAN relaxation, 2 runs (80 atoms): 20 min (6 k-points, 5 steps) and 1.9 h (8 k-points, 10 steps) on 16 vCPUs.", "VASP, r²SCAN relaxation (80 atoms, 40 k-points, 5 steps): 1.7 h on 32 vCPUs (Intel Xeon).", "VASP, r²SCAN relaxation, unconverged (80 atoms, 6 k-points, 26 steps): 2.6 h on 16 vCPUs (AMD EPYC).", "VASP, r²SCAN single point with band energies (80 atoms, 18 k-points, bands at 130 k-points): 2.0 h on 16 vCPUs (AMD EPYC).", "Together these used 170 vCPU-hours."]}}